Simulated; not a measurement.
{"title": "Infrared bands before and after a step. Dissociative adsorption, on bare Si(100), with buckled dimers (p(2×2)): HfCp(NMe₂)₃ dissociates at its bond to NMe₂", "sort": "dissociative adsorption", "process": "Steps of this sort occur in chemical vapour and atomic layer deposition. These molecules and this surface are one of many combinations that were calculated for comparison, and need not be a working process.", "equation": "HfCp(NMe₂)₃ → Hf(C₅H₅)(NMe₂)₂* + NMe₂*", "notation": "A star marks what is bound to the surface. Cp is cyclopentadienyl and NMe₂ is dimethylamido.", "surface": "bare Si(100), with buckled dimers (p(2×2))", "molecules": ["HfCp(NMe₂)₃, (cyclopentadienyl)tris(dimethylamido)hafnium"], "series": [{"series": "on several surfaces: HfCp(NMe₂)₃ dissociates at its bond to NMe₂", "what_changes": "the surface", "here": "bare Si(100), with buckled dimers (p(2×2))"}, {"series": "on bare Si(100), with buckled dimers (p(2×2)): M(C₅H₅)(NMe₂)₃ dissociates at its bond to NMe₂", "what_changes": "the central atom M", "here": "Hf"}, {"series": "on bare Si(100), with buckled dimers (p(2×2)): a precursor of Hf dissociates at its bond to NMe₂", "what_changes": "the rest of the precursor", "here": "HfCp(NMe₂)₃"}], "method": {"structures": "The slab was cut from the bulk crystal, with 7 atomic layers and an H-capped back. The lowest 2 layers and their H are held. The cell has r²SCAN+rVV10's own lattice constants. The p(2×2) buckling stands in for the real face's closely related c(4×2). A learned potential (or in a few steps a rule) proposed the step's product, and r²SCAN+rVV10 in our DFT code relaxed it and the surface before the step. Lower forms may exist. The periodic cell is 10.87 by 10.87 Å at 90°, with about 10 Å of vacuum along z. For this record each method relaxed all but the 32 held atoms again, in that same cell, by our quasi-Newton optimiser on VASP's forces, to 0.015 eV/Å unless a doubt says otherwise.", "dft": "Plane-wave PAW DFT in VASP 6.6.1, with a cutoff of 520 eV, a 2×2 mesh of k-points shifted from Γ by 0.5 and 0.5 of a step, Gaussian smearing of 0.01 eV, a dipole correction, and no spin unless a note says so. A value is r²SCAN+rVV10's unless it names another method.", "vibrations": "Each method's force constants are from central differences of its forces, at ±0.03 Å, or ±0.015 Å for an H on C, N, O, F or another H. Only the atoms whose positions are listed move: the added and the reacting groups, some other groups whose bond to H the step stretches, shortens or turns, and some of the atoms that hold them. The others are held in place, and atoms that a translation of the slab relates share their constants.", "bands": "A band gathers nearby modes with one assignment, and gives their summed intensity and their mean wavenumber, weighted by the intensities of r²SCAN+rVV10's modes. Another method's modes, and those with every moving H replaced by D, are matched by overlap, and left out where that is poor. Modes under 300 cm⁻¹ aren't given, nor the slab's own, nor most that are dark because like groups move out of phase. A band's coupling is the kinetic energy that the held neighbours would have as free masses, as a share of its own. It's stated from 4%, where the band is less sure, and the band is left out from 8%, or from 30% for a ligand's own motion. Some that are given still lie among the slab's own phonons, and would mix with them.", "assignments": "Our code makes the assignments, by each bond's share of the potential energy and the bends' kinetic energies. Shares are rough for bends, and for bonds in a ring or a bridge, so a name with a share under half is unsure too. “On” lists a group's bonded neighbours, and a dash says nothing of a bond's order. Symmetric and antisymmetric compare a bridge's bonds to like atoms, and otherwise the like bonds of the atom that is named first. A skeletal bend changes the directions of the named atom's bonds to heavy atoms. Its share is scaled down above 1100 cm⁻¹, where such motion is mostly recoil. A force constant is the Cartesian one between the bond's two atoms, along the bond, and not a valence one.", "intensities": "An intensity is the usual double-harmonic one, per mole of cells, for only the named directions of the field. The normal one is from the slope of the whole cell's dipole, so it includes the slab's screening, and is that for a field in the vacuum. That slope is found from the forces in fields of ±0.1 V/Å. The in-plane one sums both directions, from PBEsol's Born charges by perturbation theory, with no dipole correction. These are rough on so few k-points, and what their sum misses zero by is taken off the slab's own heavy atoms. ", "anharmonicity": "“With anharmonicity” is an estimate for stretches of H, which takes each bond as a Morse oscillator whose exponent is from DFT's forces at ±0.06 Å, with one exponent for all of a carbon's H. It's rough for hydrogen-bonded groups."}, "known_errors": ["Against 31 measured bands of groups on semiconductors, r²SCAN+rVV10's wavenumbers (with anharmonicity for stretches of H, and otherwise harmonic) are a median 0.6% off, or 12 cm⁻¹, with 12 too high. 30 are within 6%, and the worst is 7% off. Of 23 differences of 20 cm⁻¹ or more between like bands, 23 have the right sign, and their median error is 30%. That passed our marks, which were a median of 2.5%, nine in ten within 6%, four signs in five, and differences to 50%.", "Intensities weren't checked on surfaces. In 21 measured bands of 8 small gases, r²SCAN+rVV10's are a median 18% off, and lie between 0.7 and 1.6 times the measured ones, which are themselves unsure by 10 to 20%.", "On 10 structures, letting one more shell of atoms move moved the bands above 1200 cm⁻¹ by a median of under 0.1% (at most 0.9%), and moved or split the lower ones by a median 0.7% (at most 7.4%). The former's intensities of over 10 km/mol changed by a median of under 1% (at most 87%).", "On 10 structures, a cutoff of 800 eV with finer grids (or on a metal a finer k-mesh and semicore shells) moved the bands above 1200 cm⁻¹ by a median 0.4% (at most 0.9%), and moved or split the lower ones by a median 0.2% (at most 2.1%). The former's intensities of over 10 km/mol changed by a median 3% (at most 25%).", "Wavenumbers are unscaled, and are for this one structure at rest, with its periodic images moving in phase. Overtones, Fermi resonances, line widths, temperature, other conformers and sites, and coupling to groups that are held are all left out."], "after_the_step": {"moving_atoms": "HfSi₄C₁₁H₂₃N₃", "modes_given": "88 of 126", "bands": [{"assignment": "C–H stretch of CH on two C and Hf", "at": "C74 C75 C76 C77 C78", "modes": 5, "harmonic_per_cm": {"r²SCAN+rVV10": 3158, "rev-vdW-DF2": 3074, "PBEsol": 3053}, "range_per_cm": [3148, 3225], "with_anharmonicity_per_cm": 3022, "harmonic_with_D_per_cm": 2340, "normal_intensity_km_per_mol": {"r²SCAN+rVV10": 4.6, "rev-vdW-DF2": 4.4, "PBEsol": 6.0}, "in_plane_intensity_km_per_mol": {"PBEsol": 540}, "bond_Å": {"r²SCAN+rVV10": 1.083, "rev-vdW-DF2": 1.091, "PBEsol": 1.094}, "force_constant_eV_per_Å2": 33.2}, {"assignment": "antisymmetric C–H stretch of CH₃ on N", "at": "C84 C86 C93 C95 C102 C104", "modes": 9, "harmonic_per_cm": {"r²SCAN+rVV10": 3052, "rev-vdW-DF2": 2963, "PBEsol": 2962}, "range_per_cm": [3011, 3110], "by_field_per_cm": {"normal": 3041, "in_plane": 3054}, "with_anharmonicity_per_cm": 2914, "harmonic_with_D_per_cm": 2260, "normal_intensity_km_per_mol": {"r²SCAN+rVV10": 30, "rev-vdW-DF2": 27, "PBEsol": 27}, "in_plane_intensity_km_per_mol": {"PBEsol": 150}, "bond_Å": {"r²SCAN+rVV10": 1.094, "rev-vdW-DF2": 1.104, "PBEsol": 1.107}, "force_constant_eV_per_Å2": 29.1}, {"assignment": "antisymmetric C–H stretch of CH₃ on N", "at": "C93 C102", "share_percent": 79, "mixed_with": "C–H stretch of CH₃ on N (21%)", "modes": 2, "harmonic_per_cm": {"r²SCAN+rVV10": 2991, "rev-vdW-DF2": 2904, "PBEsol": 2916}, "with_anharmonicity_per_cm": 2855, "harmonic_with_D_per_cm": 2214, "normal_intensity_km_per_mol": {"r²SCAN+rVV10": 3.6, "rev-vdW-DF2": 1.1, "PBEsol": 6.1}, "in_plane_intensity_km_per_mol": {"PBEsol": 55}, "bond_Å": {"r²SCAN+rVV10": 1.1, "rev-vdW-DF2": 1.109, "PBEsol": 1.111}, "force_constant_eV_per_Å2": 27.7}, {"assignment": "C–H stretch of CH₃ on N", "at": "C95", "share_percent": 58, "mixed_with": "antisymmetric C–H stretch of CH₃ on N (42%)", "modes": 1, "harmonic_per_cm": {"r²SCAN+rVV10": 2988, "rev-vdW-DF2": 2898, "PBEsol": 2913}, "with_anharmonicity_per_cm": 2850, "harmonic_with_D_per_cm": 2205, "normal_intensity_km_per_mol": {"r²SCAN+rVV10": 20, "rev-vdW-DF2": 25, "PBEsol": 12}, "in_plane_intensity_km_per_mol": {"PBEsol": 71}, "bond_Å": {"r²SCAN+rVV10": 1.099, "rev-vdW-DF2": 1.109, "PBEsol": 1.11}, "force_constant_eV_per_Å2": 28.0}, {"assignment": "symmetric C–H stretch of CH₃ on N", "at": "C84 C86 C93 C102 C104", "modes": 5, "harmonic_per_cm": {"r²SCAN+rVV10": 2952, "rev-vdW-DF2": 2868, "PBEsol": 2869}, "range_per_cm": [2933, 2983], "by_field_per_cm": {"normal": 2946, "in_plane": 2955}, "with_anharmonicity_per_cm": 2814, "harmonic_with_D_per_cm": 2119, "normal_intensity_km_per_mol": {"r²SCAN+rVV10": 83, "rev-vdW-DF2": 78, "PBEsol": 74}, "in_plane_intensity_km_per_mol": {"PBEsol": 130}, "bond_Å": {"r²SCAN+rVV10": 1.098, "rev-vdW-DF2": 1.108, "PBEsol": 1.11}, "force_constant_eV_per_Å2": 28.2}, {"assignment": "C–H stretch of CH₃ on N", "at": "C95", "modes": 1, "harmonic_per_cm": {"r²SCAN+rVV10": 2910, "rev-vdW-DF2": 2824, "PBEsol": 2835}, "with_anharmonicity_per_cm": 2770, "harmonic_with_D_per_cm": 2096, "normal_intensity_km_per_mol": {"r²SCAN+rVV10": 0.2, "rev-vdW-DF2": 0.1, "PBEsol": 0.0}, "in_plane_intensity_km_per_mol": {"PBEsol": 250}, "bond_Å": {"r²SCAN+rVV10": 1.104, "rev-vdW-DF2": 1.114, "PBEsol": 1.115}, "force_constant_eV_per_Å2": 26.6}, {"assignment": "antisymmetric deformation of CH₃ on N", "at": "C84 C86 C93 C95 C102 C104", "modes": 12, "harmonic_per_cm": {"r²SCAN+rVV10": 1473, "rev-vdW-DF2": 1431, "PBEsol": 1406}, "range_per_cm": [1434, 1496], "harmonic_with_D_per_cm": 1061, "normal_intensity_km_per_mol": {"r²SCAN+rVV10": 10, "rev-vdW-DF2": 7.4, "PBEsol": 11}, "in_plane_intensity_km_per_mol": {"PBEsol": 140}}, {"assignment": "bend of CH on two C and Hf", "at": "C74 C75 C76 C77 C78", "share_percent": 50, "mixed_with": "C–C stretch of CH on two C and Hf (24%); antisymmetric deformation of CH₃ on N (16%)", "modes": 2, "harmonic_per_cm": {"r²SCAN+rVV10": 1467, "rev-vdW-DF2": 1429, "PBEsol": 1429}, "range_per_cm": [1453, 1469], "normal_intensity_km_per_mol": {"r²SCAN+rVV10": 0.4, "rev-vdW-DF2": 1.6, "PBEsol": 0.3}, "in_plane_intensity_km_per_mol": {"PBEsol": 14}}, {"assignment": "umbrella of CH₃ on N", "at": "C84 C86 C93 C95 C102 C104", "modes": 6, "harmonic_per_cm": {"r²SCAN+rVV10": 1415, "rev-vdW-DF2": 1375, "PBEsol": 1347}, "range_per_cm": [1404, 1442], "harmonic_with_D_per_cm": 1056, "normal_intensity_km_per_mol": {"r²SCAN+rVV10": 4.4, "rev-vdW-DF2": 4.0, "PBEsol": 6.3}, "in_plane_intensity_km_per_mol": {"PBEsol": 170}}, {"assignment": "C–C stretch of CH on two C and Hf", "at": "C75 C76 C77 C78", "share_percent": 70, "modes": 2, "harmonic_per_cm": {"r²SCAN+rVV10": 1390, "rev-vdW-DF2": 1359, "PBEsol": 1372}, "range_per_cm": [1383, 1391], "harmonic_with_D_per_cm": 1356, "normal_intensity_km_per_mol": {"r²SCAN+rVV10": 1.1, "rev-vdW-DF2": 1.1, "PBEsol": 0.5}, "in_plane_intensity_km_per_mol": {"PBEsol": 9.2}, "bond_Å": {"r²SCAN+rVV10": 1.417, "rev-vdW-DF2": 1.423, "PBEsol": 1.42}, "force_constant_eV_per_Å2": 28.8}, {"assignment": "bend of CH on two C and Hf", "at": "C74 C75 C76 C77 C78", "modes": 1, "harmonic_per_cm": {"r²SCAN+rVV10": 1282, "rev-vdW-DF2": 1248, "PBEsol": 1231}, "harmonic_with_D_per_cm": 1005, "normal_intensity_km_per_mol": {"r²SCAN+rVV10": 0.0, "rev-vdW-DF2": 0.0, "PBEsol": 0.0}, "in_plane_intensity_km_per_mol": {"PBEsol": 1.8}}, {"assignment": "rock of CH₃ on N", "at": "C84 C86 C93 C95 C102 C104", "share_percent": 69, "modes": 3, "harmonic_per_cm": {"r²SCAN+rVV10": 1245, "rev-vdW-DF2": 1207, "PBEsol": 1197}, "range_per_cm": [1233, 1265], "by_field_per_cm": {"normal": 1263, "in_plane": 1242}, "harmonic_with_D_per_cm": 1117, "normal_intensity_km_per_mol": {"r²SCAN+rVV10": 8.6, "rev-vdW-DF2": 8.2, "PBEsol": 9.1}, "in_plane_intensity_km_per_mol": {"PBEsol": 34}}, {"assignment": "antisymmetric N–C stretch of CH₃ on N", "at": "C93 C95", "share_percent": 74, "modes": 1, "harmonic_per_cm": {"r²SCAN+rVV10": 1180, "rev-vdW-DF2": 1156, "PBEsol": 1183}, "harmonic_with_D_per_cm": 1172, "normal_intensity_km_per_mol": {"r²SCAN+rVV10": 2.8, "rev-vdW-DF2": 2.3, "PBEsol": 2.1}, "in_plane_intensity_km_per_mol": {"PBEsol": 190}, "bond_Å": {"r²SCAN+rVV10": 1.452, "rev-vdW-DF2": 1.456, "PBEsol": 1.447}, "force_constant_eV_per_Å2": 20.0}, {"assignment": "antisymmetric N–C stretch of CH₃ on N", "at": "C102 C104", "share_percent": 64, "mixed_with": "rock of CH₃ on N (15%)", "modes": 1, "harmonic_per_cm": {"r²SCAN+rVV10": 1143, "rev-vdW-DF2": 1120, "PBEsol": 1153}, "normal_intensity_km_per_mol": {"r²SCAN+rVV10": 8.0, "rev-vdW-DF2": 9.4, "PBEsol": 10}, "in_plane_intensity_km_per_mol": {"PBEsol": 7.8}, "bond_Å": {"r²SCAN+rVV10": 1.453, "rev-vdW-DF2": 1.457, "PBEsol": 1.447}, "force_constant_eV_per_Å2": 19.5}, {"assignment": "C–C stretch of CH on two C and Hf", "at": "C75 C76 C77 C78", "share_percent": 42, "mixed_with": "rock of CH₃ on N (27%)", "modes": 1, "harmonic_per_cm": {"r²SCAN+rVV10": 1143, "rev-vdW-DF2": 1117, "PBEsol": 1128}, "harmonic_with_D_per_cm": 1083, "normal_intensity_km_per_mol": {"r²SCAN+rVV10": 0.0, "rev-vdW-DF2": 0.0, "PBEsol": 0.2}, "in_plane_intensity_km_per_mol": {"PBEsol": 1.6}, "bond_Å": {"r²SCAN+rVV10": 1.417, "rev-vdW-DF2": 1.423, "PBEsol": 1.42}, "force_constant_eV_per_Å2": 28.8}, {"assignment": "rock of CH₃ on N", "at": "C84 C86 C93 C95 C102 C104", "share_percent": 71, "mixed_with": "bend of CH on two C and Hf (10%)", "modes": 8, "harmonic_per_cm": {"r²SCAN+rVV10": 1125, "rev-vdW-DF2": 1095, "PBEsol": 1101}, "range_per_cm": [1083, 1173], "normal_intensity_km_per_mol": {"r²SCAN+rVV10": 4.2, "rev-vdW-DF2": 1.9, "PBEsol": 2.9}, "in_plane_intensity_km_per_mol": {"PBEsol": 170}}, {"assignment": "bend of CH on two C and Hf", "at": "C76 C77", "share_percent": 76, "mixed_with": "C–C stretch of CH on two C and Hf (20%)", "modes": 1, "harmonic_per_cm": {"r²SCAN+rVV10": 1090, "rev-vdW-DF2": 1064, "PBEsol": 1056}, "normal_intensity_km_per_mol": {"r²SCAN+rVV10": 0.2, "rev-vdW-DF2": 0.2, "PBEsol": 0.1}, "in_plane_intensity_km_per_mol": {"PBEsol": 30}}, {"assignment": "rock of CH₃ on N", "at": "C93 C95 C102 C104", "share_percent": 69, "mixed_with": "antisymmetric N–C stretch of CH₃ on N (25%)", "modes": 2, "harmonic_per_cm": {"r²SCAN+rVV10": 1065, "rev-vdW-DF2": 1036, "PBEsol": 1027}, "range_per_cm": [1062, 1067], "harmonic_with_D_per_cm": 824, "normal_intensity_km_per_mol": {"r²SCAN+rVV10": 2.9, "rev-vdW-DF2": 2.0, "PBEsol": 0.8}, "in_plane_intensity_km_per_mol": {"PBEsol": 8.0}}, {"assignment": "antisymmetric N–C stretch of CH₃ on N", "at": "C84 C86", "share_percent": 40, "mixed_with": "bend of CH on two C and Hf (17%); rock of CH₃ on N (16%)", "modes": 1, "harmonic_per_cm": {"r²SCAN+rVV10": 1031, "rev-vdW-DF2": 1005, "PBEsol": 1010}, "normal_intensity_km_per_mol": {"r²SCAN+rVV10": 1.7, "rev-vdW-DF2": 0.6, "PBEsol": 0.0}, "in_plane_intensity_km_per_mol": {"PBEsol": 5.8}, "bond_Å": {"r²SCAN+rVV10": 1.481, "rev-vdW-DF2": 1.484, "PBEsol": 1.473}, "force_constant_eV_per_Å2": 16.8}, {"assignment": "bend of CH on two C and Hf", "at": "C74 C75 C76 C77 C78", "share_percent": 48, "mixed_with": "C–C stretch of CH on two C and Hf (28%)", "modes": 2, "harmonic_per_cm": {"r²SCAN+rVV10": 1031, "rev-vdW-DF2": 1004, "PBEsol": 1004}, "range_per_cm": [1028, 1035], "harmonic_with_D_per_cm": 787, "normal_intensity_km_per_mol": {"r²SCAN+rVV10": 4.1, "rev-vdW-DF2": 4.4, "PBEsol": 5.2}, "in_plane_intensity_km_per_mol": {"PBEsol": 29}}, {"assignment": "symmetric N–C stretch of CH₃ on N", "at": "C93 C95 C102 C104", "share_percent": 71, "mixed_with": "rock of CH₃ on N (15%)", "modes": 2, "harmonic_per_cm": {"r²SCAN+rVV10": 972, "rev-vdW-DF2": 947, "PBEsol": 963}, "range_per_cm": [967, 977], "harmonic_with_D_per_cm": 834, "normal_intensity_km_per_mol": {"r²SCAN+rVV10": 37, "rev-vdW-DF2": 34, "PBEsol": 30}, "in_plane_intensity_km_per_mol": {"PBEsol": 160}, "bond_Å": {"r²SCAN+rVV10": 1.453, "rev-vdW-DF2": 1.457, "PBEsol": 1.447}, "force_constant_eV_per_Å2": 19.7}, {"assignment": "bend of CH on two C and Hf", "at": "C74 C75 C76 C77", "modes": 2, "harmonic_per_cm": {"r²SCAN+rVV10": 935, "rev-vdW-DF2": 906, "PBEsol": 903}, "range_per_cm": [924, 949], "harmonic_with_D_per_cm": 738, "normal_intensity_km_per_mol": {"r²SCAN+rVV10": 0.4, "rev-vdW-DF2": 0.0, "PBEsol": 1.5}, "in_plane_intensity_km_per_mol": {"PBEsol": 73}}, {"assignment": "symmetric N–C stretch of CH₃ on N", "at": "C84 C86", "modes": 1, "harmonic_per_cm": {"r²SCAN+rVV10": 914, "rev-vdW-DF2": 890, "PBEsol": 915}, "harmonic_with_D_per_cm": 809, "normal_intensity_km_per_mol": {"r²SCAN+rVV10": 3.5, "rev-vdW-DF2": 3.6, "PBEsol": 2.0}, "in_plane_intensity_km_per_mol": {"PBEsol": 88}, "bond_Å": {"r²SCAN+rVV10": 1.481, "rev-vdW-DF2": 1.485, "PBEsol": 1.473}, "force_constant_eV_per_Å2": 16.8}, {"assignment": "skeletal bend at CH on two C and Hf", "at": "C74 C76 C77", "share_percent": 52, "mixed_with": "bend of CH on two C and Hf (22%); skeletal bend at Hf on five C, two N and two Si (21%)", "modes": 1, "harmonic_per_cm": {"r²SCAN+rVV10": 860, "rev-vdW-DF2": 833, "PBEsol": 829}, "normal_intensity_km_per_mol": {"r²SCAN+rVV10": 0.3, "rev-vdW-DF2": 0.3, "PBEsol": 0.3}, "in_plane_intensity_km_per_mol": {"PBEsol": 17}}, {"assignment": "bend of CH on two C and Hf", "at": "C75 C76 C77 C78", "mixed_with": "skeletal bend at CH on two C and Hf (13%)", "modes": 4, "harmonic_per_cm": {"r²SCAN+rVV10": 840, "rev-vdW-DF2": 811, "PBEsol": 806}, "range_per_cm": [805, 853], "by_field_per_cm": {"normal": 830, "in_plane": 840}, "harmonic_with_D_per_cm": 647, "normal_intensity_km_per_mol": {"r²SCAN+rVV10": 9.1, "rev-vdW-DF2": 7.6, "PBEsol": 8.2}, "in_plane_intensity_km_per_mol": {"PBEsol": 230}}, {"assignment": "Si–N stretch of N on two C and Si", "at": "N94", "share_percent": 67, "mixed_with": "symmetric N–C stretch of CH₃ on N (22%)", "modes": 1, "harmonic_per_cm": {"r²SCAN+rVV10": 657, "rev-vdW-DF2": 632, "PBEsol": 642}, "harmonic_with_D_per_cm": 615, "normal_intensity_km_per_mol": {"r²SCAN+rVV10": 4.8, "rev-vdW-DF2": 4.3, "PBEsol": 4.5}, "in_plane_intensity_km_per_mol": {"PBEsol": 13}, "bond_Å": {"r²SCAN+rVV10": 1.755, "rev-vdW-DF2": 1.77, "PBEsol": 1.762}, "force_constant_eV_per_Å2": 17.1}, {"assignment": "skeletal bend at CH on two C and Hf", "at": "C74 C75 C76 C77", "modes": 2, "harmonic_per_cm": {"r²SCAN+rVV10": 624, "rev-vdW-DF2": 600, "PBEsol": 606}, "range_per_cm": [619, 630], "harmonic_with_D_per_cm": 555, "normal_intensity_km_per_mol": {"r²SCAN+rVV10": 0.0, "rev-vdW-DF2": 0.0, "PBEsol": 0.0}, "in_plane_intensity_km_per_mol": {"PBEsol": 2.0}}, {"assignment": "Si–N stretch of N on two C, Hf and Si", "at": "N85", "share_percent": 54, "modes": 1, "harmonic_per_cm": {"r²SCAN+rVV10": 561, "rev-vdW-DF2": 536, "PBEsol": 545}, "harmonic_with_D_per_cm": 525, "normal_intensity_km_per_mol": {"r²SCAN+rVV10": 3.6, "rev-vdW-DF2": 2.7, "PBEsol": 2.8}, "in_plane_intensity_km_per_mol": {"PBEsol": 31}, "bond_Å": {"r²SCAN+rVV10": 1.869, "rev-vdW-DF2": 1.888, "PBEsol": 1.875}, "force_constant_eV_per_Å2": 8.5}, {"assignment": "Hf–N stretch of N on two C and Hf", "at": "N103", "share_percent": 42, "mixed_with": "rock of CH₃ on N (40%); symmetric N–C stretch of CH₃ on N (16%)", "modes": 1, "harmonic_per_cm": {"r²SCAN+rVV10": 542, "rev-vdW-DF2": 527, "PBEsol": 523}, "harmonic_with_D_per_cm": 475, "normal_intensity_km_per_mol": {"r²SCAN+rVV10": 2.6, "rev-vdW-DF2": 2.2, "PBEsol": 2.4}, "in_plane_intensity_km_per_mol": {"PBEsol": 8.4}, "bond_Å": {"r²SCAN+rVV10": 2.02, "rev-vdW-DF2": 2.032, "PBEsol": 2.024}, "force_constant_eV_per_Å2": 17.5}, {"assignment": "skeletal bend at N on two C, Hf and Si", "at": "N85", "share_percent": 30, "mixed_with": "skeletal bend at Si on N and three Si (26%); Hf–N stretch of N on two C, Hf and Si (20%)", "modes": 1, "harmonic_per_cm": {"r²SCAN+rVV10": 492, "rev-vdW-DF2": 473, "PBEsol": 471}, "harmonic_with_D_per_cm": 453, "normal_intensity_km_per_mol": {"r²SCAN+rVV10": 0.3, "rev-vdW-DF2": 0.3, "PBEsol": 0.2}, "in_plane_intensity_km_per_mol": {"PBEsol": 100}}, {"assignment": "skeletal bend at N on two C and Si", "at": "N94", "share_percent": 35, "mixed_with": "motion of the slab's own bonds (42%)", "modes": 1, "harmonic_per_cm": {"r²SCAN+rVV10": 393, "rev-vdW-DF2": 379, "PBEsol": 366}, "harmonic_with_D_per_cm": 338, "normal_intensity_km_per_mol": {"r²SCAN+rVV10": 0.4, "rev-vdW-DF2": 0.5, "PBEsol": 0.2}, "in_plane_intensity_km_per_mol": {"PBEsol": 8.8}}, {"assignment": "torsion of CH₃ on N", "at": "C84 C102", "share_percent": 39, "mixed_with": "motion of the slab's own bonds (29%)", "coupling_percent": 7, "modes": 3, "harmonic_per_cm": {"r²SCAN+rVV10": 360, "rev-vdW-DF2": 348, "PBEsol": 345}, "range_per_cm": [348, 364], "normal_intensity_km_per_mol": {"r²SCAN+rVV10": 1.0, "rev-vdW-DF2": 0.8, "PBEsol": 0.8}, "in_plane_intensity_km_per_mol": {"PBEsol": 69}}, {"assignment": "symmetric Hf–C stretch of CH on two C and Hf", "at": "C76 C77 C78", "share_percent": 59, "modes": 1, "harmonic_per_cm": {"r²SCAN+rVV10": 314, "rev-vdW-DF2": 304, "PBEsol": 309}, "harmonic_with_D_per_cm": 294, "normal_intensity_km_per_mol": {"r²SCAN+rVV10": 0.3, "rev-vdW-DF2": 0.3, "PBEsol": 0.1}, "in_plane_intensity_km_per_mol": {"PBEsol": 2.1}, "bond_Å": {"r²SCAN+rVV10": 2.454, "rev-vdW-DF2": 2.458, "PBEsol": 2.438}, "force_constant_eV_per_Å2": 3.8}, {"assignment": "Hf–N stretch of N on two C and Hf", "at": "N103", "share_percent": 34, "mixed_with": "symmetric Hf–C stretch of CH on two C and Hf (28%)", "modes": 1, "harmonic_per_cm": {"r²SCAN+rVV10": 302, "rev-vdW-DF2": 296, "PBEsol": 295}, "harmonic_with_D_per_cm": 275, "normal_intensity_km_per_mol": {"r²SCAN+rVV10": 0.6, "rev-vdW-DF2": 0.7, "PBEsol": 0.1}, "in_plane_intensity_km_per_mol": {"PBEsol": 11}, "bond_Å": {"r²SCAN+rVV10": 2.02, "rev-vdW-DF2": 2.032, "PBEsol": 2.024}, "force_constant_eV_per_Å2": 17.5}], "agreement": "rev-vdW-DF2's wavenumbers lie a mean 2.9% below r²SCAN+rVV10's, and it agrees on the order of 111 of 111 pairs of bands 20 to 200 cm⁻¹ apart. PBEsol's wavenumbers lie a mean 2.8% below r²SCAN+rVV10's, and it agrees on the order of 109 of 111 pairs of bands 20 to 200 cm⁻¹ apart.", "positions_Å": "Si42 6.85 9.44 12.47; Si49 3.26 4.87 13.76; Si50 5.94 7.57 13.65; Si55 8.76 10.28 13.62; Hf73 6.71 9.07 15.69; C74 4.83 10.70 16.02; C75 4.20 9.53 15.55; C76 4.40 8.50 16.50; C77 5.15 9.03 17.57; C78 5.44 10.39 17.26; H79 4.84 11.66 15.52; H80 3.66 9.43 14.61; H81 4.07 7.47 16.39; H82 5.47 8.49 18.45; H83 5.97 11.09 17.90; C84 7.53 12.14 15.20; N85 8.16 10.81 15.31; C86 9.23 10.90 16.34; H87 7.04 12.42 16.14; H88 8.28 12.90 14.95; H89 6.77 12.13 14.41; H90 9.76 9.95 16.41; H91 9.94 11.69 16.06; H92 8.79 11.16 17.31; C93 2.72 4.42 16.46; N94 2.83 5.39 15.38; C95 1.77 6.38 15.44; H96 2.80 4.93 17.43; H97 1.76 3.88 16.44; H98 3.53 3.68 16.39; H99 0.77 5.95 15.24; H100 1.73 6.85 16.43; H101 1.94 7.17 14.70; C102 8.25 8.33 18.24; N103 7.93 7.98 16.87; C104 8.50 6.68 16.55; H105 9.34 8.39 18.38; H106 7.83 9.30 18.52; H107 7.86 7.57 18.95; H108 8.31 6.41 15.51; H109 8.07 5.89 17.19; H110 9.59 6.69 16.70"}, "difference_spectrum": {"about": "r²SCAN+rVV10's harmonic spectrum of the moving groups alone, after the step less before, for a field along the normal, with Gaussian lines 20 cm⁻¹ wide at half height. These are its largest peaks above 1000 cm⁻¹ that come from the bands given, each as the km/mol of one line of the same height. A band that only shifts makes a loss beside a gain, though one of the two can be too low or too weak to be listed. Gases aren't included. Nor are any groups that were held, whose intensities can change by as much or more, as an adsorbate screens or turns them.", "peaks": [{"per_cm": 3148, "gain": 3.6, "mostly": "C–H stretch of CH on two C and Hf"}, {"per_cm": 3102, "gain": 1.3, "mostly": "antisymmetric C–H stretch of CH₃ on N"}, {"per_cm": 3038, "gain": 16, "mostly": "antisymmetric C–H stretch of CH₃ on N"}, {"per_cm": 2986, "gain": 27, "mostly": "C–H stretch of CH₃ on N"}, {"per_cm": 2942, "gain": 62, "mostly": "symmetric C–H stretch of CH₃ on N"}, {"per_cm": 1466, "gain": 5.5, "mostly": "antisymmetric deformation of CH₃ on N"}, {"per_cm": 1406, "gain": 3.6, "mostly": "umbrella of CH₃ on N"}, {"per_cm": 1265, "gain": 8.1, "mostly": "rock of CH₃ on N"}, {"per_cm": 1180, "gain": 2.9, "mostly": "antisymmetric N–C stretch of CH₃ on N"}, {"per_cm": 1144, "gain": 11, "mostly": "antisymmetric N–C stretch of CH₃ on N"}, {"per_cm": 1063, "gain": 2.9, "mostly": "rock of CH₃ on N"}, {"per_cm": 1034, "gain": 5.7, "mostly": "bend of CH on two C and Hf"}]}, "notes": ["No bands were calculated before the step, where the reacting site has only bare atoms."], "run_times": ["r²SCAN+rVV10 relaxation in VASP, after a rough warm-up in PBEsol (110 atoms): 1,284 s on 32 vCPUs (AMD EPYC).", "r²SCAN+rVV10 force constants and dipole derivatives by finite differences in VASP, after a rough warm-up in PBEsol, 13 runs (110 atoms): 978 to 6,405 s each on 32 vCPUs (AMD EPYC, Intel Xeon).", "r²SCAN+rVV10 forces in two fields along the normal in VASP, after a rough warm-up in PBEsol (110 atoms): 1,019 s on 32 vCPUs (AMD EPYC).", "rev-vdW-DF2 relaxation in VASP, after a rough warm-up in PBEsol (110 atoms): 1,821 s on 16 vCPUs (AMD EPYC).", "rev-vdW-DF2 force constants and dipole derivatives by finite differences in VASP, after a rough warm-up in PBEsol, 7 runs (110 atoms): 3,347 to 12,264 s each on 16 vCPUs (AMD EPYC, Intel Xeon).", "rev-vdW-DF2 forces in two fields along the normal in VASP, after a rough warm-up in PBEsol (110 atoms): 742 s on 16 vCPUs (Intel Xeon).", "PBEsol relaxation in VASP, after a rough warm-up in PBEsol (110 atoms): 1,407 s on 16 vCPUs (AMD EPYC).", "PBEsol force constants and dipole derivatives by finite differences in VASP, after a rough warm-up in PBEsol, 7 runs (110 atoms): 2,958 to 6,807 s each on 16 vCPUs (AMD EPYC, Intel Xeon).", "PBEsol Born charges by perturbation theory in VASP, after a rough warm-up in PBEsol (110 atoms): 2,290 s on 16 vCPUs (AMD EPYC).", "PBEsol forces in two fields along the normal in VASP, after a rough warm-up in PBEsol (110 atoms): 666 s on 16 vCPUs (AMD EPYC)."]}